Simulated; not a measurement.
{"formula": "Gd3ReO7", "space_group": "Cmcm", "property": "refractive index and optical absorption", "method": {"name": "r²SCAN by independent particles, moved to HSE06's gap, without excitons, local fields, phonons or spin–orbit coupling", "program": "dft", "known_error": "We have no test on magnets, and in our tests on 54 other crystals with direct gaps over 1.2 eV, it missed the refractive index measured below the gap by 3% on average."}, "notes": ["Spin–orbit coupling, which is left out, may change the gap and this spectrum.", "The onsets share the error of HSE06's gap. In our one test on a magnet of a 4d or 5d metal HSE06's gap was about 2 eV wider than the measured one, and in 44 magnetic insulators of 3d metals it missed by 0.7 eV on average.", "Coordinates of k are in the reciprocal axes of the conventional cell.", "The remaining notes are on the crystal's structure and ground state.", "The magnetic orders were compared without spin–orbit coupling, which is strong on Re, and can change which is lowest.", "r²SCAN can choose the wrong magnetic order, or give one to a crystal that really has none."], "caution": "Some of these results are doubtful; see the notes after them.", "values": {"refractive_index_at_long_wavelengths": 2.26, "electronic_permittivity": 5.13, "refractive_index_at_589_nm": 2.15, "refractive_index_at_589_nm_by_polarisation": {"along a": 1.82, "along b": 2.07, "along c": 2.51}, "birefringence_at_long_wavelengths": 0.083, "birefringence_at_589_nm": 0.691, "abbe_number": null, "onset_of_direct_absorption_at_1_per_μm_eV": 1.74, "onset_above_band_gap_eV": 0.11, "onset_of_direct_absorption_at_10_per_μm_eV": 2.81, "direct_absorption_at_589_nm_per_μm": 1.0, "efficiency_of_an_ideal_solar_cell_0.5_μm_thick_by_direct_absorption_percent": 19.9}, "structure": {"cell": {"a": 10.603, "b": 7.307, "c": 7.51}, "sites": [["Gd", "4a", 0, 0, 0], ["Gd", "8g", 0.2237, 0.2976, 0.25], ["Re", "4b", 0, 0.5, 0], ["O", "4c", 0, 0.4163, 0.25], ["O", "8g", 0.1318, 0.0223, 0.25], ["O", "16h", 0.1276, 0.3118, 0.5376]], "relaxed_in": "r²SCAN", "starting_structure": "a measured one from the Crystallography Open Database"}, "ground_state": {"method": "r²SCAN", "program": "dft", "energy_above_hull_meV_per_atom": 30, "magnetic_order": "antiferromagnetic", "kind_of_order_is_decided_in_this_method": false}, "notes_on_the_results": {"notes": ["Every transition is moved up by 1.21 eV, which makes the least direct gap 1.65 eV, as in HSE06. The band gap in HSE06 is 1.63 eV, and without phonons nothing is absorbed between the two.", "The transition across r²SCAN's least direct gap, at the zone-boundary point k = (0, 0, 0.5), is forbidden or nearly so: its Kane energy 2|p|²/m is under 0.01 eV. No transition at that point up to 3.0 eV higher has a mean Kane energy of 1 eV.", "The polarisations' onsets lie close together: their spread, from where one reaches 1 per μm to where all do, is 0.06 eV.", "Up to 9 eV, the mean ε₂, smoothed, has peaks of 1.4 at 1.9 eV, 3.8 at 2.9 eV and 3.6 at 5.8 eV.", "Light of 589 nm lies above the direct gap, so the index there is the real part of a complex one, which we haven't tested and which can change fast with the wavelength. The mean index rises by 0.0784 from 656 to 486 nm, for an Abbe number of 14.8, which doesn't count, since the crystal absorbs at or near those wavelengths.", "Sunlight (AM1.5G) offers 24.7 mA/cm² above the band gap of 1.63 eV, of which a film 500 nm thick on a mirror, with no reflection at its front, absorbs 16.4. With only the radiative loss of a perfect absorber with that gap, a film's efficiency would be 19.9%. That is as uncertain as the absorption near the edge.", "The shift exceeds the gap that it corrects, so the strength of the absorption near the edge is uncertain. Where that absorption is strong, the index is uncertain too, even at long wavelengths. In a magnet one shift for all transitions is crude, and those within an ion's own shell, which colour many such crystals, are missing. Its magnetic order, with its orbitals, has less symmetry than the given structure, and so adds to any difference between polarisations. Domains, or warmth, would average that part out. If p, d or f levels of Re form a band edge, spin–orbit coupling mixes them, which can brighten a weak or forbidden transition, though not one that parity forbids. r²SCAN misplaces the f levels of Gd, so the transitions from or to them are unreliable.", "HSE06 can hold up moments and open a false gap in a compound of a 4d or 5d metal that is really a metal, as many ruthenates and molybdates are.", "The remaining notes are on the crystal's structure and ground state.", "The magnetic order is undecided, since the lowest states are too close to rank with confidence.", "The gap depends on the order: in r²SCAN and on the same k-points, another state, with a net moment of 7.0 μB per formula unit, has a gap that is 0.06 eV narrower.", "Without a U, the gap in r²SCAN of a compound with moments on an open d shell can be several times too narrow."]}, "run_times": {"this_property": ["HSE06 single point with band energies (22 atoms, 36 k-points, bands at 4 k-points, spin-polarised): 3.1 min on 16 vCPUs (AMD EPYC).", "r²SCAN single point with independent-particle optics, 2 runs (22 atoms, 300 k-points, spin-polarised): 5.5 min (1 k-point for the optics, 108 empty bands) and 58 min (146 empty bands) on 16 vCPUs (AMD EPYC).", "Together these used 18 vCPU-hours."]}}